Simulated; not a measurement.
{"formula": "Ag7Zn3Al2", "space_group": "P-1", "property": "relaxed structure and formation energy", "method": {"name": "r²SCAN", "program": "dft", "known_error": "On alloys and other crystals with few anions or none in our tests, it missed measured formation enthalpies by 0.05 eV per atom and volumes by 1.5% on average. Its competing phases and elements may have used any of our builds. Put on one zero, their energies agreed within 0.13 meV per atom in nine of ten, but about one magnetic run in fifty ended in another state."}, "notes": ["DFT took every step of the relaxation. No distortion of lower symmetry was looked for, except any that an order of spins or orbitals brings, so the crystal may be unstable against one.", "The hull is built from a list of measured and predicted phases of these elements, in the same method. Most of those were relaxed by a learned potential and then loosely by DFT, which in a few left the potential's cell as it was.", "In our tests the cohesive energies of 22 transition metals missed by 0.4 eV per atom on average, and a compound carries its elements' errors in proportion.", "The states at the Fermi level are averaged over about 0.1 eV.", "A label such as Ag1 counts that element's sites, in the structure's order.", "The formation energy is relative to fcc Ag, hcp Zn and fcc Al.", "Our list of phases has no other structure of this formula, so none was compared."], "caution": "Some of these results are doubtful; see the notes after them.", "values": {"formation_energy_eV_per_atom": 0.009, "energy_above_hull_meV_per_atom": 67, "cohesive_energy_eV_per_atom": 2.63, "band_gap_eV": 0.0, "states_at_fermi_level_per_eV_per_atom": 0.24, "unenhanced_sommerfeld_coefficient_mJ_per_K2_per_mol_of_atoms": 0.57, "density_g_per_cm3": 8.35, "volume_Å3_per_atom": 16.65, "magnetic_order": "none", "dimensions_of_bonding": 3, "is_polar": false, "nearest_neighbours_Å": {"Ag–Zn": 2.61, "Zn–Zn": 2.64, "Ag–Al": 2.66, "Ag–Ag": 2.78}, "neighbours": {"Ag1": "8 Ag (6 at 2.78 to 2.90 and 2 at 3.56 Å), 2 Zn at 2.78 Å and 2 Al at 3.39 Å", "Ag2": "3 Zn (1 at 2.61, 1 at 2.68 and 1 at 2.81 Å), 2 Al at 2.68 and 2.74 Å and 7 Ag at 2.88 to 3.19 Å", "Ag3": "4 Zn at 2.66 to 2.83 Å, 3 Al (1 at 2.76, 1 at 2.80 and 1 at 2.81 Å) and 6 Ag at 2.94 to 3.07 Å", "Ag4": "2 Al at 2.66 and 2.69 Å, 3 Zn (1 at 2.69 and 2 at 2.81 Å) and 7 Ag at 2.78 to 3.56 Å", "Zn1": "8 Ag (2 at 2.61, 2 at 2.78 and 4 at 2.81 Å) and 2 Al at 2.80 Å", "Zn2": "1 Zn at 2.64 Å, 7 Ag at 2.66 to 2.83 Å and 2 Al at 2.67 and 3.09 Å", "Al": "8 Ag (7 at 2.66 to 2.81 and 1 at 3.39 Å) and 5 Zn at 2.67 to 3.42 Å"}, "lowest_mixture_of_other_formulas": [{"formula": "Ag3Al", "space_group": "R3", "share_of_atoms": 0.583, "formation_energy_eV_per_atom": -0.064, "structure_is_from": "the Materials Project"}, {"formula": "AgZn2", "space_group": "Fd-3m", "share_of_atoms": 0.375, "formation_energy_eV_per_atom": -0.048, "structure_is_by_analogy": true}, {"formula": "AgAl", "space_group": "Pmmn", "share_of_atoms": 0.042, "formation_energy_eV_per_atom": -0.043, "structure_is_from": "Alexandria"}], "energy_above_that_mixture_meV_per_atom": 67, "lower_form_from_a_second_start": {"space_group": "C2/m", "cell": {"a": 6.082, "b": 7.005, "c": 9.509, "beta": 108.05}, "sites": [["Ag", "2a", 0, 0, 0], ["Ag", "4h", 0, 0.278, 0.5], ["Ag", "8j", 0.1555, 0.264, 0.8256], ["Zn", "2b", 0, 0.5, 0], ["Zn", "4i", 0.1454, 0, 0.3338], ["Al", "4i", 0.3082, 0, 0.6678]]}}, "structure": {"cell": {"a": 4.591, "b": 5.01, "c": 9.427, "alpha": 84.95, "beta": 77.57, "gamma": 70.7}, "sites": [["Ag", "1a", 0, 0, 0], ["Ag", "2i", 0.0964, 0.4942, 0.8436], ["Ag", "2i", 0.3039, 0.2988, 0.5389], ["Ag", "2i", 0.482, 0.0988, 0.2274], ["Zn", "1e", 0.5, 0.5, 0], ["Zn", "2i", 0.0954, 0.8411, 0.6108], ["Al", "2i", 0.2829, 0.6516, 0.292]], "relaxed_in": "r²SCAN", "before_relaxation": {"source": "a calculated one from the Alexandria database", "space_group": "P-1", "cell": {"a": 4.616, "b": 5.054, "c": 9.618, "alpha": 84.91, "beta": 78, "gamma": 70.52}, "sites": [["Ag", "1a", 0, 0, 0], ["Ag", "2i", 0.0967, 0.4937, 0.8433], ["Ag", "2i", 0.304, 0.2999, 0.5377], ["Ag", "2i", 0.4849, 0.0959, 0.2265], ["Zn", "1e", 0.5, 0.5, 0], ["Zn", "2i", 0.0935, 0.8443, 0.6129], ["Al", "2i", 0.2831, 0.6512, 0.2914]]}}, "notes_on_the_results": {"notes": ["Started from a learned potential's guess instead, DFT relaxes the crystal into another form, with space group C2/m and 16.05 Å³ per atom, which is 30 meV per atom lower, and which the energy above the hull doesn't count.", "Neighbours in that form: Ag1 has 8 Ag (4 at 2.78 and 4 at 2.83 Å) and 4 Zn (2 at 3.02 and 2 at 3.04 Å) [distorted cuboctahedron]. Ag2 has 4 Zn (2 at 2.73 and 2 at 2.82 Å), 4 Al (2 at 2.73 and 2 at 2.83 Å) and 5 Ag (2 at 2.95, 2 at 3.07 and 1 at 3.11 Å). Ag3 has 4 Zn (2 at 2.71, 1 at 2.76 and 1 at 2.90 Å), 2 Al at 2.72 and 2.74 Å and 6 Ag at 2.78 to 3.16 Å. Zn1 has 10 Ag (4 at 2.71, 4 at 2.90 and 2 at 3.04 Å) and 2 Al at 3.01 Å [distorted cuboctahedron]. Zn2 has 9 Ag at 2.71 to 3.02 Å and 2 Al at 2.75 and 3.02 Å. Al has 8 Ag at 2.72 to 2.83 Å and 3 Zn (1 at 2.75, 1 at 3.01 and 1 at 3.02 Å).", "The other values and the later notes are of the crystal, and not of that form.", "No lower state came from starting with parallel spins."]}, "run_times": {"relaxation_and_ground_state": ["The learned potential PET-MAD, first guess at the structure, which DFT may not use (12 atoms): 22 s on 4 vCPUs (AMD EPYC).", "r²SCAN single point, 2 runs (12 atoms, spin-polarised): 17 s (60 k-points) and 25 s (50 k-points) on 4 vCPUs.", "r²SCAN single point, 7 runs (12 atoms): from 7 s (168 k-points, light settings) to 20 s (196 k-points, spin-polarised, light settings) on 16 vCPUs, summing to 84 s.", "r²SCAN relaxation, 5 runs (12 atoms): from 17 s (192 k-points, 6 steps) to 88 s (605 k-points, 6 steps) on 16 vCPUs, summing to 3.2 min.", "r²SCAN single point with band energies (12 atoms, 252 k-points, bands at 580 k-points): 44 s on 16 vCPUs (Intel Xeon).", "Together these used 89 vCPU-minutes."]}}